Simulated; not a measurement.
{"film": "amorphous In–Zn oxide (In:Zn = 2:1)", "defect": "one added H", "series": "Added H atoms in amorphous In–Zn oxide (In:Zn = 2:1), from site to site", "method": "Plane-wave PAW DFT in our DFT code, at the one k-point (¼, ¼, ¼) and at the film's own fixed lattice. r²SCAN found the structures, with the middle of a smooth cutoff at 330 eV in the searches and then at 540 eV. HSE06, DD-PBE0 and HISS are single points at those structures, at 510 eV. DD-PBE0 has 1/ε∞ = 0.246 of exact exchange, by the film's calculated ε∞, and HISS is a double range-separated hybrid. An even number of electrons was relaxed without spin, and then tested for a lower magnetic state in r²SCAN, but in the hybrids only at saddles with a narrow gap. \"HSE06, relaxed\" is no single point, but has each structure converged again in HSE06. At each charge DFT relaxed starting structures about the site, and for a full shell that stayed there a learned potential proposed more. The lowest form at the site was taken, which needn't be the lowest in the cell. Where hops were searched, it then settled, step by step, into any lower minimum that it reaches with its electrons kept, either over less than 0.2 eV or, if that minimum is no hop away, by a way no higher than its lowest hop. Values are for the settled form unless they say otherwise. H was searched throughout one sphere, of radius 3.5 Å about an O, so its forms lie at different places. At +1 it's a hydroxyl. At −1 it was searched as H⁻ on metal, and separately as a hydroxyl beside two electrons that metals trap within 4.2 Å of the H, and a level takes the lower of those in each method unless it says otherwise. That second search mostly began by drawing two metals together as the O between them made way. It had no learned potential, hops or settling, so how fast its form arises is unknown, and charge 0 wasn't started from it. A formation energy has the Fermi level at the conduction edge, counts O from ½O₂ and H from ½H₂ at rest, and has Kumagai and Oba's correction for a charge's images. A level (q/q′) is the Fermi level at which those charges tie. Levels are counted from the same method's conduction edge in the perfect cell, with its atoms at rest, so a negative one is in the gap and a positive one in the band. That edge is at Γ, from a 2×2×2 mesh. Electrons that spread over more than a quarter of the atoms are the band's, and give no value. Atoms' shares and charges, lengths and harmonic wavenumbers are r²SCAN's. A free energy adds the ideal gas and three modes for each atom that comes or goes, and no other change in the film's vibrations or edges. To see whether the glass itself had relaxed, each full shell's form was undone, with any missing O put back in the best of up to 25 holes. A form one hop away wasn't, and may include such a gain. It's the end of one of the lowest few hops, and others may end lower. In, Ga and Zn count as bonded to O within 2.65, 2.35 and 2.5 Å, and to H within 2.45, 2.2 and 2.25. A bond to O is broken or made if it passes that by 0.15 Å on both sides. Coordinates are in Å from the O, the vacant site, the H or the middle of two H.", "film's_making": "The film is modelled by 8 cubic, periodic and stoichiometric cells of 168 atoms, with no surface and no hydrogen of their own. A learned potential cooled each from a melt, at 30 K/ps from 1,900 to 700 K, at no pressure. Most compositions were cooled more slowly, but those like this one then tend to crystallise. r²SCAN relaxed the cells to zero pressure, though a cube keeps a shear stress of about 1 GPa, and aged them: it put a vacancy (neutral, and +2) or a proton at each O, or a hydride beside each metal atom, relaxed, undid that and relaxed again, and kept any form that was over 0.04 eV lower with no O–O or metal–metal bond. A wider search can still find lower ones. A sputtered or ALD film isn't made so, and its structure may differ.", "known_errors": "At 34 sites r²SCAN's search was repeated with twice the effort and another seed. Of their 60 forms, 49 kept their energy within 0.05 eV. Seven came out lower, by up to 0.4 eV (about 30% of r²SCAN's gap), and four higher, by up to 0.75. Forms in five compositions were relaxed again in cells eight times as large, in r²SCAN at the lower cutoff and with no new search. Some bare vacancies then gave their electrons to the band, and fell by 0.4 to 1.5 eV (30% of r²SCAN's gap or more), so the small cell can hold forms that a film wouldn't. They were all three neutral ones whose filled level lay within 0.3 eV of the conduction edge, three of 13 from there to 0.7, and seven of nine at +1 within 0.6, but none of 13 deeper forms. With electrons kept at the defect, 39 levels moved by 0.05 eV (root mean square; 4% of that gap), and 81 formation energies by 0.06, but 20 others, in which more than five atoms move over 0.5 Å, by 0.18 (15%). At the same structures, 16 r²SCAN levels differed in VASP by 0.04 eV, and 40 formation energies by 0.07 (root mean squares; 3 and 5% of the gap). From each method's conduction edge, 29 levels lay on average 0.57 eV higher in r²SCAN than in the RPA with G₀W₀'s edge, and 0.40 higher in HSE06 (19 and 14% of G₀W₀'s gap). DD-PBE0's and HISS's differed from the RPA's by 2 and 5% of it (root mean squares), though their gaps are 17% wider. Those tests were made before the hydroxyl was searched at −1. With about twice the starts its energy stayed within 0.05 eV at 17 of 24 sites, fell at six, by up to 0.3 eV (about 25% of r²SCAN's gap), and rose at one, by 0.4. A site then also starts from the whole cell's other minima, which lowered about one in eight, by a median of 0.3 eV and up to 1.2. Others may be missed by as much. In cells eight times as large, 20 forms with two electrons trapped beside one H were relaxed again too. Five of the nine whose filled level lay over r²SCAN's conduction edge or within 0.3 eV of it gave them to the band, but none of 11 deeper ones. With their electrons kept, their levels moved by 0.05 eV (root mean square; 3% of r²SCAN's gap). With the hydroxyl, 13 r²SCAN levels differed in VASP by 0.02 eV (2% of the gap), and 11 lay on average 0.57 eV over the RPA's, HSE06's 0.36 over, DD-PBE0's 0.04 under and HISS's 0.06 over (19, 12, 1 and 2% of G₀W₀'s gap). The correction for images puts its whole charge at the H, which by a model of two point charges lowers its level by about 0.02 eV.", "lab_check": "We found no measured thermodynamic level or formation energy of this defect in an amorphous film, so those and their trends with composition are unchecked. r²SCAN and HSE06 make H a shallow donor in crystalline ZnO, In₂O₃ and β-Ga₂O₃, as H or muonium is observed to be, while DD-PBE0 and HISS put its (+1/−1) level 0.3 eV under β-Ga₂O₃'s conduction edge. In dense amorphous InGaZnO₄ each method makes the lowest H⁺ stabler than the lowest H⁻ up to the conduction edge, in all eight cells, and in HSE06 no neutral atom was stable at any of 58 sites, as measured carriers and muons imply. A hydroxyl beside two trapped electrons, which was searched after that check, is stabler than the cell's lowest H⁺ at the edge in one of them in DD-PBE0 and HISS, and in none in r²SCAN or HSE06. With no bar set, H⁻'s filled level there (at the 50 or so sites where it stood out from the valence band) was on average 27% shallower in HSE06 than a measured state that grows with H but may be OH's, and 3 to 6% deeper in HISS and DD-PBE0. Five of hydrogen's harmonic wavenumbers in crystalline ZnO and In₂O₃ were 5.3% from measured ones in r²SCAN (root mean square, with the stretches' anharmonicity taken out), which just misses our bar of 5%. HSE06's gap of amorphous InGaZnO₄ is 21% under measured ones, and DD-PBE0's and HISS's are 8 to 9% over.", "cell": {"atoms": "In48 Zn24 O96", "side_Å": 13.08, "film's_density_g/cm³": 6.48}, "site": "cell 8, site 113, an O that was chosen at random, apart from its cell's others", "cell's_gap_eV": {"r²SCAN": 0.83, "HSE06": 1.89, "DD-PBE0": 2.54, "HISS": 2.77, "HSE06, relaxed": 1.99}, "calculated_static_permittivity_in_the_correction": 14.2, "charges": [{"charge": "+1", "starting_structures": "60, of which 14 went to another place or bonding", "hydrogen_is": "a hydroxyl", "hydrogen": [{"nearest_O_Å": 0.983, "next_O_Å": 1.95, "between_those_O_Å": 2.91, "nearest_O's_metals": "In at 2.22 Å (6 O), In at 2.25 Å (6 O), In at 2.37 Å (6 O)", "Bader_charge_e": 0.61}], "from_the_chosen_site_Å": 1.06, "film's_change": {"furthest_move": "Zn by 0.86 Å", "move_over_0.5_Å": "1 Zn", "bonds_broken": "1 Zn–O", "bonds_made": "1 Zn–O"}, "atoms_within_3.5_Å_xyz": "H 0.00 0.00 0.00; O -0.08 0.25 0.95; O -0.13 -0.83 -1.76; In 1.70 -0.45 2.06; In -2.23 0.32 1.61; Zn -1.09 2.51 -0.72; O -2.57 1.26 -0.45; In -1.35 -2.37 -0.99; O -2.57 -1.53 0.50; In 0.42 2.34 1.96; O 2.42 1.55 1.29; O 0.51 3.23 0.04; O 2.59 -1.84 0.88; In -1.50 0.26 -3.03; O -0.69 2.15 -2.62", "H's_wavenumbers_cm⁻¹": [3398, 993, 845], "formation_energy_eV": {"r²SCAN": -1.54, "HSE06": -1.38, "DD-PBE0": -1.1, "HISS": -1.08, "HSE06, relaxed": -1.35}, "of_which_the_images'_correction_in_r²SCAN_eV": 0.08, "to_add_for_a_free_energy_eV": {"for its H, against 0.05 bar of H₂": {"100 °C": 0.44}}}, {"charge": "0", "searched_without": "any start from the hydroxyl beside trapped electrons, which with one electron may be a form too, and the lowest", "starting_structures": "2, of which 1 gave electrons to the conduction band", "hydrogen_is": "H on metal", "hydrogen": [{"nearest_O_Å": 2.403, "its_metals": "Zn at 1.72 Å (4 O), In at 2.30 Å (6 O)", "Bader_charge_e": -0.2}], "from_the_chosen_site_Å": 3.2, "film's_change": {"furthest_move": "Zn by 0.20 Å"}, "formation_energy_eV": {"r²SCAN": 1.94, "HSE06": 2.3, "DD-PBE0": 2.29, "HISS": 2.44}}, {"charge": "−1", "searched_as": "H⁻ on metal", "starting_structures": "45, of which 6 went to another place or bonding and 12 gave electrons to the conduction band", "hydrogen_is": "H on metal", "hydrogen": [{"nearest_O_Å": 2.594, "its_metals": "Zn at 1.91 Å (4 O), In at 2.01 Å (6 O), Zn at 2.06 Å (4 O)", "Bader_charge_e": -0.49}], "from_the_chosen_site_Å": 2.88, "film's_change": {"furthest_move": "Zn by 0.41 Å"}, "atoms_within_3.5_Å_xyz": "H 0.00 0.00 0.00; Zn -1.83 0.10 0.55; In 1.11 1.42 0.88; Zn -0.23 0.83 -1.87; O -1.11 1.88 1.41; O -2.13 0.65 -1.38; O 0.29 -0.94 -2.53; O 0.82 2.37 -1.06; O 2.70 0.50 -0.37; O -1.64 -2.23 -0.61; Zn 2.13 -0.67 -1.77; O 0.96 0.22 2.70; O -1.62 -0.89 2.28; In 0.12 -2.94 -1.46; O 2.17 -2.54 -0.82", "H's_wavenumbers_cm⁻¹": [1111, 910, 775], "highest_filled_Kohn–Sham_level_with_over_8%_on_H,_where_near_or_over_the_valence_edge_eV": {"r²SCAN": -0.48, "HSE06": -1.31, "DD-PBE0": -1.95, "HISS": -2.02, "HSE06, relaxed": -1.38}, "formation_energy_eV": {"r²SCAN": 1.55, "HSE06": 1.47, "DD-PBE0": 1.18, "HISS": 1.17, "HSE06, relaxed": 1.42}, "of_which_the_images'_correction_in_r²SCAN_eV": 0.11, "to_add_for_a_free_energy_eV": {"for its H, against 0.05 bar of H₂": {"100 °C": 0.29, "250 °C": 0.41}}}, {"charge": "−1", "searched_as": "a hydroxyl beside two trapped electrons", "starting_structures": "97, of which 68 gave electrons to the conduction band, 10 went to another place or bonding and 3 trapped their charge elsewhere in the film, but the structure given came from a search of the whole cell, whose runs are in that one's record", "hydrogen_is": "a hydroxyl", "hydrogen": [{"nearest_O_Å": 0.98, "next_O_Å": 1.91, "between_those_O_Å": 2.88, "nearest_O's_metals": "Zn at 1.98 Å (4 O), In at 2.21 Å (3 O)", "Bader_charge_e": 0.58}], "trapped_electrons": {"of_the_highest_filled_level": "In with 3 O has 15% (and gains 0.66 e), In with 3 O has 12% (and gains 0.42 e)", "closest_of_those_metals": "In–In at 2.85 Å, against 3.22 in the perfect film"}, "from_the_chosen_site_Å": 3.34, "film's_change": {"furthest_move": "O by 2.67 Å", "move_over_0.5_Å": "2 O, 4 In and 2 Zn", "bonds_broken": "6 In–O and 1 Zn–O", "bonds_made": "4 In–O and 1 Zn–O"}, "atoms_within_3.5_Å_xyz": "H 0.00 0.00 0.00; O -0.82 0.52 0.12; O 1.78 -0.65 -0.25; Zn -2.23 -0.66 -0.63; In -0.10 2.27 -1.01; Zn 0.89 -2.32 -0.88; O -1.15 -2.36 -0.62; In 1.73 -1.20 1.77; O -0.27 -1.45 2.52; In 1.91 2.24 1.02; In -1.02 0.40 2.99; O 1.88 0.78 2.56; O 0.52 1.54 -2.88; O 0.73 -1.60 -2.81; O -2.31 0.25 -2.40; O -0.77 2.37 2.40", "H's_wavenumbers_cm⁻¹": [3433, 1015, 850], "trapped_electrons'_Kohn–Sham_level_eV": {"r²SCAN": -0.52, "HSE06": -1.18, "DD-PBE0": -1.81, "HISS": -1.77, "HSE06, relaxed": -1.22}, "formation_energy_eV": {"r²SCAN": 0.76, "HSE06": 0.56, "DD-PBE0": 0.27, "HISS": 0.31, "HSE06, relaxed": 0.39}, "of_which_the_images'_correction_in_r²SCAN_eV": 0.08}], "level_(+1/−1)_from_the_conduction_edge_eV": {"r²SCAN": 1.15, "HSE06": 0.97, "DD-PBE0": 0.68, "HISS": 0.7, "HSE06, relaxed": 0.87}, "that_level_with_each_form_at_−1_eV": {"searched as H⁻ on metal": {"r²SCAN": 1.54, "HSE06": 1.42, "DD-PBE0": 1.14, "HISS": 1.13, "HSE06, relaxed": 1.38}, "searched as a hydroxyl beside two trapped electrons": {"r²SCAN": 1.15, "HSE06": 0.97, "DD-PBE0": 0.68, "HISS": 0.7, "HSE06, relaxed": 0.87}}, "stable_charge_at_the_conduction_edge,_before_any_hop": {"r²SCAN": "+1", "HSE06": "+1", "DD-PBE0": "+1", "HISS": "+1", "HSE06, relaxed": "+1"}, "those_methods_agree_on_it": true, "notes": ["At charge 0, in relaxed HSE06, the electrons lie in the conduction band, so there is no value.", "At charge 0, the program warns of gap_may_close in relaxed HSE06.", "At charge 0, relaxing in HSE06 led to another structure, with a move of 2.5 Å, so that has no value.", "In the second form at −1, the film doesn't go back once the defect is undone, but in r²SCAN stays 1.64 eV over where it began."], "note_on_the_runs": "A run of rough relaxations has up to four, with the time of all and the steps of the longest.", "run_times": ["rough r²SCAN relaxations of a search, in our DFT code, 56 runs (168 to 169 atoms): 63 to 1,903 s each on 4 vCPUs (AMD EPYC, Intel Xeon).", "relaxations with a learned potential, and not DFT, 2 runs (169 atoms): 6 to 7 s each on one shared H100.", "rough r²SCAN relaxations of a search, in our DFT code, 4 runs (168 to 169 atoms): 41 to 153 s each on 8 vCPUs (AMD EPYC).", "r²SCAN relaxation and single point, in our DFT code, 6 runs (168 to 169 atoms): 150 to 402 s each on 8 vCPUs (AMD EPYC, Intel Xeon).", "single points in HSE06, DD-PBE0, HISS, with the search for lower states, in our DFT code, 4 runs (168 to 169 atoms): 44 to 84 s each on one H200.", "HSE06 relaxation and single point, in our DFT code, 3 runs (168 to 169 atoms): 20 s each on one H200.", "r²SCAN force constants by finite differences, in our DFT code, 3 runs (169 atoms): 199 to 458 s each on 8 vCPUs (AMD EPYC).", "HSE06 relaxation and single point, in our DFT code (169 atoms): 62 s on one H100.", "the molecule H₂ in each method, in our DFT code (2 atoms): 141 s on 8 vCPUs (AMD EPYC).", "single points in HSE06, DD-PBE0, HISS, with the search for lower states, in our DFT code (169 atoms): 1,055 s on 16 vCPUs (Intel Xeon).", "HSE06 relaxation and single point, in our DFT code (169 atoms): 1,373 s on 16 vCPUs (Intel Xeon).", "single points in r²SCAN, HSE06, DD-PBE0, HISS, with the search for lower states, in our DFT code (168 atoms): 125 s on one H200.", "single points in HSE06, with the search for lower states, in our DFT code (168 atoms): 38 s on one H200."]}